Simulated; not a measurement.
{"formula": "WSb3(PO4)6", "space_group": "R3", "property": "Bader charges", "method": {"name": "r²SCAN+U (U = 3 eV on W), with Bader's analysis of the density", "program": "our DFT code", "known_error": "In our tests on over 100 crystals, our DFT code's and VASP's mean charges of an element differed by 0.01 e in the median, and by about 0.3 e at most, in perchlorates, where our DFT code's match a calculation with all the electrons."}, "notes": ["Sites are numbered by element in the order of the structure's list, and are given only where an element's atoms differ by 0.05 e or more.", "A Bader charge is not an oxidation state: in a salt it's usually smaller, and in an alloy it also counts how the atoms share the space.", "Our own script averages the atoms' charges, and gives any maximum of the density on a bond between two like atoms of a non-metal or metalloid to those atoms.", "The values leave out spin–orbit coupling.", "The remaining notes are on the crystal's structure and ground state.", "r²SCAN+U can choose the wrong magnetic order, or give one to a crystal that really has none."], "caution": "The crystal's structure or ground state is in some doubt; see the notes after the results.", "values": {"mean_charges_e": {"W": 3.34, "Sb": 2.74, "P": 3.89, "O": -1.45}, "charges_of_unlike_sites_e": {"Sb1": 3.31, "Sb2": 2.66, "Sb3": 2.24, "O1": -1.49, "O2": -1.5, "O3": -1.39, "O4": -1.47, "O5": -1.51, "O6": -1.45, "O7": -1.35, "O8": -1.46}, "mean_basin_volumes_Å3": {"W": 8.5, "Sb": 12.1, "P": 2.8, "O": 16.5}}, "structure": {"cell": {"a": 8.547, "c": 22.842}, "sites": [["W", "3a", 0, 0, 0.0037], ["Sb", "3a", 0, 0, 0.2113], ["Sb", "3a", 0, 0, 0.497], ["Sb", "3a", 0, 0, 0.7106], ["P", "9b", 0.013, 0.2836, 0.1068], ["P", "9b", 0.0391, 0.6699, 0.2692], ["O", "9b", 0.0506, 0.2092, 0.1634], ["O", "9b", 0.1017, 0.2537, 0.7672], ["O", "9b", 0.0675, 0.203, 0.0539], ["O", "9b", 0.0488, 0.8076, 0.5455], ["O", "9b", 0.1828, 0.7504, 0.3155], ["O", "9b", 0.1717, 0.7125, 0.9263], ["O", "9b", 0.1789, 0.7174, 0.6255], ["O", "9b", 0.1458, 0.4864, 0.1062]], "relaxed_in": "r²SCAN+U (U = 3 eV on W)", "starting_structure": "a calculated one from the Materials Project"}, "ground_state": {"method": "r²SCAN+U", "program": "our DFT code", "energy_above_hull_meV_per_atom": 45, "magnetic_order": "ferromagnetic", "kind_of_order_is_decided_in_this_method": false}, "notes_on_the_results": {"notes": ["The basins leave out 5% of the cell, where the density is under 0.001 electrons per bohr³.", "The remaining notes are on the crystal's structure and ground state.", "The crystal's relaxation moved far from the starting structure.", "Started from a learned potential's guess instead, DFT relaxes the crystal into another form, with space group P1 and 13.77 Å³ per atom, which is 23 meV per atom lower, and which the energy above the hull doesn't count.", "The magnetic order is undecided, since the lowest states are too close to rank with confidence. The spins lie 8.5 Å or more apart and hardly couple, so they would be paramagnetic at all but the lowest temperatures.", "The gap depends on the order: in r²SCAN+U and on the same k-points, another state, with opposed spins and no net moment, has a gap that is 0.07 eV wider.", "Where a spin is spread over several atoms, as here, the gap in r²SCAN+U was mostly from a tenth to nearly all of HSE06's in our tests."]}, "run_times": {"this_property": ["Our DFT code, r²SCAN+U single point with Bader charges (34 atoms, 108 k-points, spin-polarised): 74 s on 16 vCPUs (AMD EPYC)."]}}